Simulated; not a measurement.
{"formula": "KBePO4", "space_group": "Pna2_1", "property": "point defect", "of": {"defect": "interstitial H"}, "method": {"name": "DD-RSH-CAM supercell at one k-point, with the atoms held where r²SCAN left them after a search in PBEsol, and corrected for its size", "program": "VASP 6.6.1, with our DFT code for the band gap and the permittivities, and pydefect 0.10.1 for the correction", "known_error": "Hydrogen's levels were 0.13 eV from measured ones on average in eight semiconductors, though in wide gaps it came out deep where a shallow state is also seen."}, "notes": ["Charges from +1 to −1 were calculated, in a supercell of 56 atoms whose images lie 9.7 Å apart. There, at one mean-value k-point, away from Γ, VASP relaxed ten defect structures with PBEsol, and then, with r²SCAN, the best at each charge that the defect held. A relaxation stops, often at its first step in the second functional, once it is predicted to gain under 4 meV more in the first or 8 meV in the second, and that gain is counted. One that runs out of steps may have up to 50 meV left. The size correction (after Kumagai and Oba) uses a static permittivity of 6.0 to 7.0 by axis.", "VASP then ran DD-RSH-CAM on four of the defect's structures and on the perfect cell, with the atoms held. Those are the states that were stable in r²SCAN or might become so, and the hybrid hasn't tested any other charge. The valence-band top is the perfect cell's highest level, moved by r²SCAN's step from its k-point to the true top, and the gap of 10.1 eV is DD-RSH-CAM's by our DFT code. DD-RSH-CAM's share of exact exchange falls from 100% at short range to 42% at long range, which is the inverse of the crystal's electronic permittivity, and is half way between at 0.3 Å.", "Only its likeliest places were calculated, so a lower one may have been missed. Only the nearest neighbours are listed, so longer bonds may be left out.", "In our tests on nine oxides of Zn, Cd or main-group metals, DD-RSH-CAM's gap was always wider than the measured one, by 0.7 eV on average. So this gap may be too wide, and levels may lie nearer one edge or both than is given.", "The remaining notes are on the crystal's structure and ground state.", "The gap in r²SCAN is typically 20 to 30% too narrow, by our tests."], "values": {"host_band_gap_eV": 10.13, "stable_charges": [1, -1], "transition_levels": [{"charges": "+1/-1", "above_valence_band_eV": 6.32, "below_conduction_band_eV": 3.81}]}, "structure": {"cell": {"a": 8.342, "b": 8.503, "c": 4.93}, "sites": [["K", "4a", 0.0019, 0.2133, 0], ["Be", "4a", 0.1836, 0.4113, 0.5112], ["P", "4a", 0.191, 0.5813, 0.0126], ["O", "4a", 0.009, 0.5914, 0.0126], ["O", "4a", 0.241, 0.2388, 0.6096], ["O", "4a", 0.2474, 0.043, 0.2255], ["O", "4a", 0.2486, 0.4513, 0.2085]], "relaxed_in": "r²SCAN", "starting_structure": "a measured one from the Crystallography Open Database"}, "ground_state": {"method": "r²SCAN", "program": "our DFT code", "energy_above_hull_meV_per_atom": 0, "magnetic_order": "none"}, "notes_on_the_results": {"notes": ["As the Fermi level rises through the gap, the defect's charge goes from +1 to −1. (+1/−1) lies 6.32 eV above the valence-band top and 3.81 eV below the conduction-band bottom. It takes more than one electron at once (negative U), and there the charge 0 lies 0.47 eV higher.", "Counting from the valence-band top, the study from r²SCAN's energies, in HSE06's gap of 7.2 eV, has (+1/−1) at 4.13 eV. That puts (+1/−1) 3.08 eV below HSE06's conduction-band bottom.", "At a charge of +1, it has 1 O at 0.98 Å. At a charge of −1, it has 1 Be at 1.44 Å, and one Be atom has moved 0.9 Å towards it.", "In r²SCAN the lowest state at a charge of −1 came from the proton's own structure, and lies 0.51 eV below the best from the other starting structures."]}, "run_times": {"this_property": ["Our DFT code, r²SCAN DFPT permittivity and Born charges with their ground state (28 atoms, 24 k-points, further k-points of its own for the field's response): 17 s on 16 vCPUs (AMD EPYC).", "Our DFT code, RPA@r²SCAN dielectric matrix at one q-point with its ground state (28 atoms, 2 k-points, 1,459 empty bands, 150 eV screening cutoff): 43 s on 16 vCPUs (Intel Xeon).", "Our DFT code, DD-RSH-CAM single point (28 atoms, 16 k-points): 57 s on 16 vCPUs (AMD EPYC).", "Our DFT code, r²SCAN single point (28 atoms, 24 k-points): 12 s on 4 vCPUs (AMD EPYC).", "Our DFT code, HSE06 single point (28 atoms, 16 k-points): 62 s on 16 vCPUs (AMD EPYC).", "Our DFT code, r²SCAN single point with band energies (28 atoms, 54 k-points, bands at 4 k-points): 21 s on 4 vCPUs (AMD EPYC).", "Our DFT code, r²SCAN DFPT Γ-point phonons, permittivity and Born charges with their ground state (28 atoms, 24 k-points, further k-points of its own for the field's response): 67 s on 16 vCPUs (AMD EPYC).", "pydefect, finite-size charge corrections, 14 runs: 2 s each on 4 vCPUs, summing to 28 s.", "Its runs, timed or not, include those on the perfect crystal, and the semilocal search for the defect's structures."]}}